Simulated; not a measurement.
{"formula": "Na3AgGe", "space_group": "Cmcm", "property": "band gap", "method": {"name": "HSE06, without phonons or spin–orbit coupling", "program": "dft", "known_error": "In our tests HSE06 closed several narrow gaps, of up to 0.3 eV, and an optical one of 0.75 eV. A zero can also be false where the real crystal has a lower symmetry."}, "values": {"band_gap_eV": 0.0}, "structure": {"cell": {"a": 5.161, "b": 10.328, "c": 8.737}, "sites": [["Na", "4c", 0, 0.4381, 0.25], ["Na", "8f", 0, 0.2883, 0.5782], ["Ag", "4a", 0, 0, 0], ["Ge", "4c", 0, 0.1316, 0.25]], "relaxed_in": "r²SCAN", "starting_structure": "a guess, made by putting other elements into another crystal's structure, and relaxing or resizing it with learned potentials"}, "ground_state": {"method": "r²SCAN", "program": "dft", "energy_above_hull_meV_per_atom": 0, "band_gap_eV": 0.0, "magnetic_order": "none"}, "notes_on_the_results": {"notes": ["The valence and conduction bands overlap, by at least 0.23 eV."]}, "run_times": {"this_property": ["HSE06 single point with band energies (10 atoms, 81 k-points, bands at 8 k-points): 32 s on 16 vCPUs (Intel Xeon)."]}}